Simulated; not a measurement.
{"formula": "Ca2Rh3IrGe4", "space_group": "P-4m2", "property": "Mössbauer parameters", "of": {"nucleus": "193Ir"}, "method": {"name": "r²SCAN", "program": "dft", "known_error": "These runs use's own PAW data, which differ from the ground state's."}, "notes": ["Spin–orbit coupling is left out, which can move the gradients at and beside Ir. In our tests it moved some heavy elements' by next to nothing, and Bi's in Bi₂Se₃ by over half."], "structure": {"cell": {"a": 4.146, "c": 10.407}, "sites": [["Ca", "2g", 0, 0.5, 0.2507], ["Rh", "1a", 0, 0, 0], ["Rh", "1b", 0.5, 0.5, 0], ["Rh", "1c", 0.5, 0.5, 0.5], ["Ir", "1d", 0, 0, 0.5], ["Ge", "2g", 0, 0.5, 0.6242], ["Ge", "2g", 0, 0.5, 0.877]], "relaxed_in": "r²SCAN", "starting_structure": "a guess, made by putting other elements into another crystal's structure, and relaxing or resizing it with learned potentials"}, "values": {"sites": {"Ir": {"isomer_shift_mm_per_s": -0.53, "quadrupole_splitting_mm_per_s": 0.61, "Vzz_1e21_V_per_m2": 3.98, "asymmetry": 0, "Vzz_axis": "along c"}}}, "ground_state": {"method": "r²SCAN", "program": "dft", "energy_above_hull_meV_per_atom": 0, "magnetic_order": "none"}, "notes_on_the_results": {"notes": ["The parameters are for atoms at rest. Velocities are for the γ ray of 73 keV. The splitting has the sign of eQVzz, for the ground level's tabulated quadrupole moment Q of +751 mb (Stone, IAEA, INDC(NDS)-0833, 2021).", "By Löwdin's projections in the DFT code, Ir's d orbitals hold 8.11 electrons, and dxy + dx²−y² − (dxz + dyz)/2 − dz² is −0.14, with z along the axis of Vzz. These counts move charge from anions to cations, so they compare only between sites with like neighbours, and to about 0.03 electron. A positive imbalance makes Vzz more positive, but uneven p orbitals, which aren't counted, often outweigh it.", "The isomer shift is against Ir metal, from the density at the nucleus by a straight line that is fitted to the measured shifts of 7 sites. So few sites make the known error itself unsure, and five of them are complex ions, which we calculated in salts of our own choice."]}, "run_times": {"this_property": ["r²SCAN single point with electric field gradients (10 atoms, 2,250 k-points): 1.9 min on 4 vCPUs (Intel Xeon).", "r²SCAN single point with electric field gradients on a coarser k-mesh as a check (10 atoms, 1,014 k-points): 1.8 min on 4 vCPUs (Intel Xeon).", "r²SCAN single point (10 atoms, 486 k-points): 51 s on 4 vCPUs (AMD EPYC).", "Together these used 18 vCPU-minutes."]}}